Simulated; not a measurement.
{"formula": "Rb2NpCl6", "space_group": "Fm-3m", "property": "magnetic ground state among collinear orders", "method": {"name": "r²SCAN+U (U = 1 eV on Np)", "program": "dft", "known_error": "Our tests don't give its error for the magnetic order of a compound of Np or Pu, and it can choose the wrong order, or give one to a crystal that really has none."}, "notes": ["The moments are spins alone, and a site's is that within a sphere whose radius is about 0.4 of its atom's shortest bond.", "The values with spin–orbit coupling rest on a further run, with no atom moved and the spins started along c. All the others leave it out. A small change in an actinide's spin doesn't show that the coupling matters little.", "The moments on neptunium are the spins alone, without the orbital moment, which opposes the spin and is usually as large or larger. The real moments on neptunium, and their order, may be quite different, or they may vanish."], "caution": "Some of these results are doubtful; see the notes after them.", "values": {"magnetic_order": "ferromagnetic", "kind_of_order_is_decided_in_this_method": false, "net_moment_μB_per_formula_unit": 3.0, "magnetisation_T": 0.12, "site_moments_μB": {"Np": 2.86}, "with_spin_orbit": {"sizes_of_spin_moments_μB": {"Np": 2.72}, "net_spin_moment_μB_per_formula_unit": 2.88}, "without_it_on_the_same_k_points": {"sizes_of_spin_moments_μB": {"Np": 2.86}, "net_spin_moment_μB_per_formula_unit": 3.0}, "list_of_orders": [{"order": "spins opposed in 2/3 of the Np–Np pairs at 7.39 Å", "energy_meV_per_magnetic_atom": -0.2}, {"order": "spins opposed in half of the Np–Np pairs at 7.39 Å", "energy_meV_per_magnetic_atom": -0.1}, {"order": "parallel spins", "energy_meV_per_magnetic_atom": 0}, {"order": "no moments", "energy_meV_per_magnetic_atom": 2840}]}, "structure": {"cell": {"a": 10.455}, "sites": [["Rb", "8c", 0.25, 0.25, 0.25], ["Np", "4a", 0, 0, 0], ["Cl", "24e", 0.2491, 0, 0]], "relaxed_in": "r²SCAN+U (U = 1 eV on Np)", "starting_structure": "a calculated one, made by putting other elements into a structure from the Materials Project or the Crystallography Open Database and relaxing it with the learned potential PET-OMat"}, "ground_state": {"method": "r²SCAN+U", "program": "dft", "energy_above_hull_meV_per_atom": 6}, "notes_on_the_results": {"notes": ["By their coarse meshes of k-points, the list's energies can be several meV off.", "The crystal lies 6 meV per atom above another structure of this formula, one from Alexandria in space group P2_1/c.", "The magnetic order is undecided, since the lowest states are too close to rank with confidence. One of them has opposed spins and no net moment, and the values are for another. The spins lie 7.4 Å or more apart and hardly couple, so they would be paramagnetic at all but the lowest temperatures.", "No state is clearly lower than this one, of those found from four collinear starts. The list's distances and energies, per Np, are from rougher runs with fewer k-points, on the structure relaxed from parallel spins. With the full k-points, and relaxed only where that promised a gain, the best other state lies 0.2 meV per Np lower. That is so slight that parallel spins are shown by convention. The gap depends on the order: in r²SCAN+U and on the same k-points, another state, with opposed spins and no net moment, has a gap that is 0.12 eV wider. In the list, the state at +2840 is a metal.", "The electrons with a U may settle in several states, and this is the lowest that a search found in this cell."]}}